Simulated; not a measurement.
{"formula": "Ca2Pd3Sn5", "space_group": "Cmc2_1", "property": "relaxed structure and formation energy", "method": {"name": "r²SCAN", "program": "dft", "known_error": "On alloys and other crystals with few anions or none in our tests, it missed measured formation enthalpies by 0.05 eV per atom and volumes by 1.5% on average. Its competing phases and elements may have used any of our builds. Put on one zero, their energies agreed within 0.13 meV per atom in nine of ten, but about one magnetic run in fifty ended in another state."}, "notes": ["A learned potential took the relaxation's first steps, and DFT finished it. No distortion of lower symmetry was looked for, except any that an order of spins or orbitals brings, so the crystal may be unstable against one.", "The values with spin–orbit coupling rest on a further run, with no atom moved. All the others leave it out.", "The hull is built from a list of measured and predicted phases of these elements, in the same method. Most of those were relaxed by a learned potential and then loosely by DFT, which in a few left the potential's cell as it was.", "In our tests the cohesive energies of 22 transition metals missed by 0.4 eV per atom on average, and a compound carries its elements' errors in proportion.", "The states at the Fermi level are averaged over about 0.1 eV.", "A label such as Ca1 counts that element's sites, in the structure's order.", "The formation energy is relative to fcc Ca, fcc Pd (ferromagnetic in r²SCAN, unlike the real metal; the moments lower that metal by about 10 meV per Pd atom) and grey Sn.", "Our list of phases has no other structure of this formula, so none was compared.", "r²SCAN puts grey tin, the reference for Sn, about 0.1 eV per atom too far below white tin, the metal (against the real difference in Mehl et al., arXiv:2010.07168). So a metal's formation energy can be about 0.1 eV too high for each Sn atom, as our fit to measured intermetallics also finds, with a wide scatter. That changes its energy above the hull only where elemental Sn is a competing phase."], "structure": {"cell": {"a": 4.502, "b": 26.647, "c": 7.411}, "sites": [["Ca", "4a", 0, 0.0238, 0], ["Ca", "4a", 0, 0.3264, 0.0331], ["Pd", "4a", 0, 0.1077, 0.7456], ["Pd", "4a", 0, 0.2779, 0.5402], ["Pd", "4a", 0, 0.4495, 0.7823], ["Sn", "4a", 0, 0.0962, 0.3796], ["Sn", "4a", 0, 0.2057, 0.83], ["Sn", "4a", 0, 0.2089, 0.2496], ["Sn", "4a", 0, 0.3812, 0.4934], ["Sn", "4a", 0, 0.4512, 0.1633]], "relaxed_in": "r²SCAN", "before_relaxation": {"source": "a calculated one from the Alexandria database", "space_group": "Cmc2_1", "cell": {"a": 4.554, "b": 26.815, "c": 7.423}, "sites": [["Ca", "4a", 0, 0.0231, 0], ["Ca", "4a", 0, 0.3269, 0.0342], ["Pd", "4a", 0, 0.1074, 0.7447], ["Pd", "4a", 0, 0.2773, 0.5403], ["Pd", "4a", 0, 0.4501, 0.7835], ["Sn", "4a", 0, 0.0967, 0.3753], ["Sn", "4a", 0, 0.2056, 0.8289], ["Sn", "4a", 0, 0.2084, 0.2492], ["Sn", "4a", 0, 0.3811, 0.4976], ["Sn", "4a", 0, 0.4511, 0.1655]]}}, "values": {"formation_energy_eV_per_atom": -0.661, "energy_above_hull_meV_per_atom": 0, "cohesive_energy_eV_per_atom": 3.94, "band_gap_eV": 0.0, "states_at_fermi_level_per_eV_per_atom": 0.29, "unenhanced_sommerfeld_coefficient_mJ_per_K2_per_mol_of_atoms": 0.69, "density_g_per_cm3": 7.42, "volume_Å3_per_atom": 22.23, "magnetic_order": "none", "formation_energy_with_spin_orbit_eV_per_atom": -0.657, "band_gap_with_spin_orbit_eV": 0.0, "states_at_fermi_level_with_spin_orbit_per_eV_per_atom": 0.29, "dimensions_of_bonding": 3, "is_polar": true, "nearest_neighbours_Å": {"Pd–Sn": 2.66, "Ca–Pd": 2.93, "Ca–Sn": 3.2}, "neighbours": {"Ca1": "5 Pd (1 at 2.93, 2 at 3.15 and 2 at 3.40 Å) and 8 Sn at 3.20 to 3.43 Å", "Ca2": "10 Sn at 3.22 to 3.71 Å and 4 Pd (2 at 3.26 and 2 at 3.58 Å) [1 more Sn at 4.26 Å]", "Pd1": "6 Sn at 2.68 to 2.92 Å and 3 Ca (1 at 2.93 and 2 at 3.26 Å)", "Pd2": "7 Sn at 2.76 to 2.88 Å and 2 Ca at 3.58 Å", "Pd3": "5 Sn at 2.66 to 2.82 Å and 4 Ca (2 at 3.15 and 2 at 3.40 Å)", "Sn1": "3 Pd (2 at 2.66 and 1 at 2.73 Å), 3 Sn (1 at 3.15 and 2 at 3.33 Å) and 4 Ca (2 at 3.26, 1 at 3.32 and 1 at 3.41 Å)", "Sn2": "4 Pd (1 at 2.68, 2 at 2.77 and 1 at 2.88 Å), 5 Sn (1 at 3.11, 2 at 3.26 and 2 at 3.45 Å) and 3 Ca (2 at 3.26 and 1 at 3.55 Å)", "Sn3": "3 Pd (2 at 2.76 and 1 at 2.83 Å), 4 Sn (1 at 3.11, 1 at 3.15 and 2 at 3.26 Å) and 3 Ca (2 at 3.22 and 1 at 3.52 Å)", "Sn4": "4 Pd (1 at 2.77, 1 at 2.81 and 2 at 2.92 Å), 7 Sn (1 at 3.08 and 6 at 3.45 to 3.80 Å) and 3 Ca (2 at 3.39 and 1 at 3.71 Å) [1 more Ca at 4.26 Å]", "Sn5": "4 Pd (1 at 2.79, 2 at 2.81 and 1 at 2.82 Å), 3 Sn (1 at 3.08 and 2 at 3.33 Å) and 5 Ca (2 at 3.20, 2 at 3.43 and 1 at 3.46 Å)"}, "shortest_distances_of_other_pairs_Å": {"Ca–Ca": 3.92}, "lowest_mixture_of_other_formulas": [{"formula": "CaPdSn2", "space_group": "Cmcm", "share_of_atoms": 0.8, "formation_energy_eV_per_atom": -0.685, "structure_is_from": "the Materials Project"}, {"formula": "PdSn", "space_group": "Pnma", "share_of_atoms": 0.2, "formation_energy_eV_per_atom": -0.503, "structure_is_from": "the Materials Project"}], "energy_above_that_mixture_meV_per_atom": -12}, "notes_on_the_results": {"notes": ["The relaxed crystal is itself among the listed phases, one from Alexandria.", "No lower state came from starting with parallel spins."]}, "run_times": {"relaxation_and_ground_state": ["The learned potential PET-MAD, first guess at the structure, which DFT may not use (20 atoms): 14 s on 4 vCPUs (Intel Xeon).", "r²SCAN single point, 2 runs (20 atoms): 38 s (80 k-points, light settings) and 46 s (20 k-points, spin-polarised) on 4 vCPUs (Intel Xeon).", "r²SCAN single point, 3 runs (20 atoms): from 19 s (80 k-points, spin-polarised, light settings) to 21 s (288 k-points) on 16 vCPUs (AMD EPYC), summing to 61 s.", "r²SCAN relaxation, 2 runs (20 atoms): 40 s (135 k-points, 5 steps) and 52 s (288 k-points, 4 steps) on 16 vCPUs (AMD EPYC).", "r²SCAN single point with band energies (20 atoms, 120 k-points, bands at 118 k-points): 42 s on 16 vCPUs (AMD EPYC).", "r²SCAN single point with density of states (20 atoms, 80 k-points, 640-point k-mesh for the density of states): 52 s on 16 vCPUs (AMD EPYC).", "r²SCAN+SOC single point with density of states (20 atoms, 80 k-points, 640-point k-mesh for the density of states): 4.6 min on 16 vCPUs (Intel Xeon).", "Together these used 2.4 vCPU-hours."]}}